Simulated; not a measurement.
{"formula": "Cs3K2HgF9", "space_group": "P-3m1", "property": "relaxed structure and formation energy", "method": {"name": "r²SCAN", "program": "dft", "known_error": "On oxides and halides in our tests, it missed measured formation enthalpies by 0.07 eV per atom and volumes by 1% on average. Its competing phases and elements may have used any of our builds. Put on one zero, their energies agreed within 0.13 meV per atom in nine of ten, but about one magnetic run in fifty ended in another state."}, "notes": ["A learned potential took the relaxation's first steps, and DFT finished it. No distortion of lower symmetry was looked for, except any that an order of spins or orbitals brings, so the crystal may be unstable against one.", "The values with spin–orbit coupling rest on a further run, with no atom moved and the spins started along c. All the others leave it out.", "The hull is built from a list of measured and predicted phases of these elements, in the same method. Most of those were relaxed by a learned potential and then loosely by DFT, which in a few left the potential's cell as it was.", "A label such as Cs1 counts that element's sites, in the structure's order.", "The formation energy is relative to bcc Cs, bcc K, solid Hg and F₂ molecules.", "Our list of phases has no other structure of this formula, so none was compared.", "r²SCAN can choose the wrong magnetic order, or give one to a crystal that really has none."], "caution": "Some of these results are doubtful; see the notes after them.", "values": {"formation_energy_eV_per_atom": -2.356, "energy_above_hull_meV_per_atom": 18, "cohesive_energy_eV_per_atom": 3.16, "band_gap_eV": 0.24, "gap_is_direct": false, "least_direct_gap_eV": 0.26, "density_g_per_cm3": 4.36, "volume_Å3_per_atom": 21.55, "magnetic_order": "ferromagnetic", "kind_of_order_is_decided_in_this_method": true, "net_moment_μB_per_formula_unit": 2.0, "formation_energy_with_spin_orbit_eV_per_atom": -2.363, "band_gap_with_spin_orbit_eV": 0.22, "dimensions_of_bonding": 3, "is_polar": false, "nearest_neighbours_Å": {"Hg–F": 2.09, "K–F": 2.48, "Cs–F": 2.95}, "neighbours": {"Cs1": "12 F (6 at 3.35 and 6 at 3.37 Å) [CsF₁₂ cuboctahedron]", "Cs2": "12 F (3 at 2.95, 6 at 3.45 and 3 at 3.81 Å) and 1 K at 3.74 Å [CsF₁₂ cuboctahedron]", "K": "6 F (3 at 2.48 and 3 at 2.58 Å) [KF₆ octahedron, angles 86 to 95°]", "Hg": "6 F at 2.09 Å [HgF₆ octahedron]", "F1": "2 K at 2.48 Å (180° apart) and 4 Cs (2 at 2.95 and 2 at 3.37 Å)", "F2": "1 Hg at 2.09 Å, 1 K at 2.58 Å and 4 Cs (1 at 3.35, 2 at 3.45 and 1 at 3.81 Å)"}, "lowest_mixture_of_other_formulas": [{"formula": "Cs2KHgF6", "space_group": "Fm-3m", "share_of_atoms": 0.667, "formation_energy_eV_per_atom": -2.361, "structure_is_from": "Alexandria"}, {"formula": "CsF2", "space_group": "I4/mmm", "share_of_atoms": 0.2, "formation_energy_eV_per_atom": -2.049, "structure_is_from": "Alexandria"}, {"formula": "KF", "space_group": "Fm-3m", "share_of_atoms": 0.133, "formation_energy_eV_per_atom": -2.929, "structure_is_from": "the Materials Project"}], "energy_above_that_mixture_meV_per_atom": 18}, "structure": {"cell": {"a": 6.743, "c": 8.212}, "sites": [["Cs", "1a", 0, 0, 0], ["Cs", "2d", "1/3", "2/3", 0.2692], ["K", "2d", "1/3", "2/3", 0.8133], ["Hg", "1b", 0, 0, 0.5], ["F", "3e", 0.5, 0, 0], ["F", "6i", 0.1449, 0.8551, 0.6485]], "relaxed_in": "r²SCAN", "before_relaxation": {"source": "a calculated one from the Alexandria database", "space_group": "P-3m1", "cell": {"a": 6.865, "c": 8.407}, "sites": [["Cs", "1a", 0, 0, 0], ["Cs", "2d", "1/3", "2/3", 0.279], ["K", "2d", "1/3", "2/3", 0.8119], ["Hg", "1b", 0, 0, 0.5], ["F", "3e", 0.5, 0, 0], ["F", "6i", 0.1468, 0.8532, 0.6509]]}}, "notes_on_the_results": {"notes": ["The band gap is indirect, from Γ to a point near k = (0, 0.33, 0.33). Both edges of the gap belong to the minority spin. The least direct gap within one spin lies at a point near k = (0, 0.32, 0.33). Here k is in the reciprocal axes of the conventional cell.", "Spin–orbit coupling changes the gap by at most a third, and on average narrows the direct gaps by under a third of the least one, so the bands are taken not to be inverted by it.", "In r²SCAN, a gap as narrow as this crystal's is often half the real one, or less."]}, "run_times": {"relaxation_and_ground_state": ["The learned potential PET-MAD, first guess at the structure, which DFT may not use (15 atoms): 9 s on 4 vCPUs (Intel Xeon).", "r²SCAN single point, 3 runs (15 atoms): from 10 s (72 k-points, light settings) to 18 s (36 k-points, spin-polarised) on 4 vCPUs (Intel Xeon), summing to 44 s.", "r²SCAN single point, 5 runs (spin-polarised): from 8 s (30 atoms, 36 k-points, light settings) to 32 s (30 atoms, 72 k-points) on 16 vCPUs, summing to 79 s.", "r²SCAN relaxation (15 atoms, 72 k-points, spin-polarised, 5 steps): 7 s on 16 vCPUs (AMD EPYC).", "r²SCAN single point with band energies, 3 runs (15 atoms, 144 k-points, spin-polarised): from 12 s (bands at 20 k-points) to 30 s (bands at 79 k-points) on 16 vCPUs (Intel Xeon), summing to 58 s.", "r²SCAN single point with band energies (15 atoms, 36 k-points, bands at 15 k-points, spin-polarised): 22 s on 4 vCPUs (Intel Xeon).", "r²SCAN+SOC single point with band energies, 2 runs (15 atoms, 36 k-points): 8 s (with a search for the band edges over many further k-points) and 24 s (bands at 15 k-points) on 16 vCPUs.", "Together these used 52 vCPU-minutes."]}}